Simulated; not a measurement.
{"series": "the O vacancy in a stack of SiO₂ on 4H-SiC(11-20), by its depth at interface 1, 4H-SiC(11-20) under SiO₂", "what_changes": "its depth, and with it the local bonds and strain, and the potential of any built-in field, which in a glass is an accident of this small cell", "about": "These values are gathered from the members' own records, and the series may have further members that aren't given here. A pair of members is compared in the methods that have both. The methods disagree on it if two put it in opposite orders, each by more than any stated margin, and it's otherwise too close to tell if one is within that margin. Signs are counted likewise. A percentage is null where the mean size is within the margin. Agreement between methods doesn't show that they're right.", "quantities": [{"quantity": "the level +2/+1, in eV over the valence edge of 4H-SiC", "methods_and_checks": ["Plane-wave PAW DFT, with waves that fade out about a cutoff of 510 eV and end at 561, the one k-point (¼, ¼, ¼) and 0.01 eV of Gaussian smearing. The meta-GGA r²SCAN and the screened hybrid HSE06 each relaxed all the atoms, at a fixed lattice. Each cell is a periodic stack of 200 to 350 atoms or so, and a charge's images are corrected for in a model of layered dielectrics. Each charge has the lowest form that a search found near that site with the charge kept at the defect. Where a level lies outside the stack's gap, one of its charges is only metastable, and may lie several eV over a form that gives its carrier to the bands. A layer's band edges are calculated apart, in the same functional on a k-mesh, and lined up by the potential at its inner atoms. They are the bulk material's, and lack a thin layer's confinement, though a monolayer's are those of the lone sheet. A crystal's have r²SCAN's shift from spin–orbit coupling, which nothing else has, and a glass's lie in the tails of its bands. Against 10 measured levels of dangling bonds at Si and SiC under SiO₂, HSE06 was 0.58 eV off on average (28% of the gap). That failed our check, as it did no better between like cases than predicting no change. On Si its +1/0 levels were on average 0.31 eV too low (28%), and its 0/−1 levels 0.13 eV too high (12%). On SiC those of a C adatom over a second-layer C, which may not be the measured centre, were 2.01 eV too high (62%). On the hollow site, which was tried afterwards, its +1/0 level was 0.43 eV too low (13%), and its 0/−1 level 0.92 eV too high (28%). Against 46 measured levels of main-group defects in bulk crystals, placed in the middle of such stacks' channels, HSE06 gave a value for 43, and was 0.13 eV off on average (7% of the gap). That missed our marks, but beat predicting no change between like cases. Against 24 measured levels of transition metals placed likewise, HSE06 was 0.18 eV off on average (13% of the gap). That passed our check. Against 9 measured levels in insulators, which are less surely assigned, HSE06 gave a value for 7, and was 0.54 eV off on average (8% of the insulator's calculated gap), mostly too low. That missed our marks, but beat predicting no change between like cases. Against 36 measured valence offsets at insulators, HSE06 was 0.73 eV off on average (36% of their size), mostly too low. That missed our marks, but beat predicting no change between like cases. HSE06's isotropic hyperfine couplings were a median of 22% from 9 measured ones. That missed our marks, but beat predicting no change between like cases."], "members": [{"member": "0.6 Å into the amorphous SiO₂ from interface 1, 4H-SiC(11-20) under SiO₂ (at O215, which was bonded to two Si)", "HSE06": 0.0, "HISS": 0.33, "TASK": -0.42, "r²SCAN": -0.57}, {"member": "2.0 Å into the amorphous SiO₂ from interface 1, 4H-SiC(11-20) under SiO₂ (at O216, which was bonded to two Si)", "note": "In HSE06 these two charges are never the lowest together. In HSE06's charge −2 every held start rebonded, so that the defect left the site at which it was made, or spread into the glass. A level to a charge that stayed includes that rearrangement, which needn't be undone when the carrier returns. In r²SCAN charge −2 is the lowest in part of the gap, by its relaxation alone, once the defect has moved to a site nearby, which isn't counted here. In HSE06's charge −1 and −2 one of the interface's own C–O bonds has broken (C148–O205), which takes up to two electrons. A level that breaks it may be the stack's own, and not the defect's. A cell of twice the area moves HSE06's energy of charge −2 by +0.21 eV, so the values aren't converged to better than that.", "HSE06": 0.06, "HISS": 0.16, "TASK": 0.13, "r²SCAN": -0.42}, {"member": "3.9 Å into the amorphous SiO₂ from interface 1, 4H-SiC(11-20) under SiO₂ (at O219, which was bonded to two Si)", "note": "In HSE06 these two charges are never the lowest together. A cell of twice the area moves HSE06's energy of charge +2 by -0.21 eV, so the values aren't converged to better than that.", "HSE06": 0.64, "HISS": 0.94, "TASK": 0.24, "r²SCAN": 0.12}, {"member": "4.9 Å into the amorphous SiO₂ from interface 1, 4H-SiC(11-20) under SiO₂ (at O245, which was bonded to two Si)", "note": "In HSE06 these two charges are never the lowest together. A cell of twice the area moves HSE06's energy of charge +2 by +0.24 eV, so the values aren't converged to better than that.", "HSE06": 1.84, "HISS": 2.04, "TASK": 1.79, "r²SCAN": 1.33}], "agreement": {"margin": 0.05, "HISS against HSE06": {"on_each_member's_sign": {"agree": 3, "disagree": 0, "too_close_to_tell": 1}, "on_each_pair's_order": {"agree": 5, "disagree": 1}, "mean_difference": 0.232, "mean_absolute_difference_as_percent_of_the_mean_size": 36.6, "mean_absolute_difference_in_changes_between_members_as_percent_of_their_mean_size": 13.0}, "TASK against HSE06": {"on_each_member's_sign": {"agree": 3, "disagree": 0, "too_close_to_tell": 1}, "on_each_pair's_order": {"agree": 6, "disagree": 0}, "mean_difference": -0.2, "mean_absolute_difference_as_percent_of_the_mean_size": 37.0, "mean_absolute_difference_in_changes_between_members_as_percent_of_their_mean_size": 29.8}, "r²SCAN against HSE06": {"on_each_member's_sign": {"agree": 2, "disagree": 1, "too_close_to_tell": 1}, "on_each_pair's_order": {"agree": 6, "disagree": 0}, "mean_difference": -0.52, "mean_absolute_difference_as_percent_of_the_mean_size": 81.9, "mean_absolute_difference_in_changes_between_members_as_percent_of_their_mean_size": 4.6}}}, {"quantity": "the level +1/0, in eV over the valence edge of 4H-SiC", "methods_and_checks": ["Plane-wave PAW DFT, with waves that fade out about a cutoff of 510 eV and end at 561, the one k-point (¼, ¼, ¼) and 0.01 eV of Gaussian smearing. The meta-GGA r²SCAN and the screened hybrid HSE06 each relaxed all the atoms, at a fixed lattice. Each cell is a periodic stack of 200 to 350 atoms or so, and a charge's images are corrected for in a model of layered dielectrics. Each charge has the lowest form that a search found near that site with the charge kept at the defect. Where a level lies outside the stack's gap, one of its charges is only metastable, and may lie several eV over a form that gives its carrier to the bands. A layer's band edges are calculated apart, in the same functional on a k-mesh, and lined up by the potential at its inner atoms. They are the bulk material's, and lack a thin layer's confinement, though a monolayer's are those of the lone sheet. A crystal's have r²SCAN's shift from spin–orbit coupling, which nothing else has, and a glass's lie in the tails of its bands. Against 10 measured levels of dangling bonds at Si and SiC under SiO₂, HSE06 was 0.58 eV off on average (28% of the gap). That failed our check, as it did no better between like cases than predicting no change. On Si its +1/0 levels were on average 0.31 eV too low (28%), and its 0/−1 levels 0.13 eV too high (12%). On SiC those of a C adatom over a second-layer C, which may not be the measured centre, were 2.01 eV too high (62%). On the hollow site, which was tried afterwards, its +1/0 level was 0.43 eV too low (13%), and its 0/−1 level 0.92 eV too high (28%). Against 46 measured levels of main-group defects in bulk crystals, placed in the middle of such stacks' channels, HSE06 gave a value for 43, and was 0.13 eV off on average (7% of the gap). That missed our marks, but beat predicting no change between like cases. Against 24 measured levels of transition metals placed likewise, HSE06 was 0.18 eV off on average (13% of the gap). That passed our check. Against 9 measured levels in insulators, which are less surely assigned, HSE06 gave a value for 7, and was 0.54 eV off on average (8% of the insulator's calculated gap), mostly too low. That missed our marks, but beat predicting no change between like cases. Against 36 measured valence offsets at insulators, HSE06 was 0.73 eV off on average (36% of their size), mostly too low. That missed our marks, but beat predicting no change between like cases. HSE06's isotropic hyperfine couplings were a median of 22% from 9 measured ones. That missed our marks, but beat predicting no change between like cases."], "members": [{"member": "0.6 Å into the amorphous SiO₂ from interface 1, 4H-SiC(11-20) under SiO₂ (at O215, which was bonded to two Si)", "HSE06": 0.13, "HISS": 0.33, "TASK": -0.17, "r²SCAN": -0.09}, {"member": "2.0 Å into the amorphous SiO₂ from interface 1, 4H-SiC(11-20) under SiO₂ (at O216, which was bonded to two Si)", "note": "In HSE06 these two charges are never the lowest together. In HSE06's charge −2 every held start rebonded, so that the defect left the site at which it was made, or spread into the glass. A level to a charge that stayed includes that rearrangement, which needn't be undone when the carrier returns. In r²SCAN charge −2 is the lowest in part of the gap, by its relaxation alone, once the defect has moved to a site nearby, which isn't counted here. In HSE06's charge −1 and −2 one of the interface's own C–O bonds has broken (C148–O205), which takes up to two electrons. A level that breaks it may be the stack's own, and not the defect's. A cell of twice the area moves HSE06's energy of charge −2 by +0.21 eV, so the values aren't converged to better than that.", "HSE06": -0.03, "HISS": 0.19, "TASK": -0.34, "r²SCAN": -0.32}, {"member": "3.9 Å into the amorphous SiO₂ from interface 1, 4H-SiC(11-20) under SiO₂ (at O219, which was bonded to two Si)", "note": "In HSE06 these two charges are never the lowest together. A cell of twice the area moves HSE06's energy of charge +2 by -0.21 eV, so the values aren't converged to better than that.", "HSE06": -1.45, "HISS": -1.13, "TASK": -1.77, "r²SCAN": -1.81}, {"member": "4.9 Å into the amorphous SiO₂ from interface 1, 4H-SiC(11-20) under SiO₂ (at O245, which was bonded to two Si)", "note": "In HSE06 these two charges are never the lowest together. A cell of twice the area moves HSE06's energy of charge +2 by +0.24 eV, so the values aren't converged to better than that.", "HSE06": 0.37, "HISS": 0.89, "TASK": -0.25, "r²SCAN": 0.05}], "agreement": {"margin": 0.05, "HISS against HSE06": {"on_each_member's_sign": {"agree": 3, "disagree": 0, "too_close_to_tell": 1}, "on_each_pair's_order": {"agree": 6, "disagree": 0}, "mean_difference": 0.315, "mean_absolute_difference_as_percent_of_the_mean_size": 63.6, "mean_absolute_difference_in_changes_between_members_as_percent_of_their_mean_size": 18.9}, "TASK against HSE06": {"on_each_member's_sign": {"agree": 1, "disagree": 2, "too_close_to_tell": 1}, "on_each_pair's_order": {"agree": 5, "disagree": 1}, "mean_difference": -0.388, "mean_absolute_difference_as_percent_of_the_mean_size": 78.3, "mean_absolute_difference_in_changes_between_members_as_percent_of_their_mean_size": 17.3}, "r²SCAN against HSE06": {"on_each_member's_sign": {"agree": 1, "disagree": 1, "too_close_to_tell": 2}, "on_each_pair's_order": {"agree": 6, "disagree": 0}, "mean_difference": -0.298, "mean_absolute_difference_as_percent_of_the_mean_size": 60.1, "mean_absolute_difference_in_changes_between_members_as_percent_of_their_mean_size": 8.0}}}, {"quantity": "the formation energy of charge +2, in eV, with atoms exchanged with their elements and the Fermi level at the valence edge of 4H-SiC", "methods_and_checks": ["Plane-wave PAW DFT, with waves that fade out about a cutoff of 510 eV and end at 561, the one k-point (¼, ¼, ¼) and 0.01 eV of Gaussian smearing. The meta-GGA r²SCAN and the screened hybrid HSE06 each relaxed all the atoms, at a fixed lattice. Each cell is a periodic stack of 200 to 350 atoms or so, and a charge's images are corrected for in a model of layered dielectrics. Each charge has the lowest form that a search found near that site with the charge kept at the defect. Where a level lies outside the stack's gap, one of its charges is only metastable, and may lie several eV over a form that gives its carrier to the bands. A layer's band edges are calculated apart, in the same functional on a k-mesh, and lined up by the potential at its inner atoms. They are the bulk material's, and lack a thin layer's confinement, though a monolayer's are those of the lone sheet. A crystal's have r²SCAN's shift from spin–orbit coupling, which nothing else has, and a glass's lie in the tails of its bands. Against 10 measured levels of dangling bonds at Si and SiC under SiO₂, HSE06 was 0.58 eV off on average (28% of the gap). That failed our check, as it did no better between like cases than predicting no change. On Si its +1/0 levels were on average 0.31 eV too low (28%), and its 0/−1 levels 0.13 eV too high (12%). On SiC those of a C adatom over a second-layer C, which may not be the measured centre, were 2.01 eV too high (62%). On the hollow site, which was tried afterwards, its +1/0 level was 0.43 eV too low (13%), and its 0/−1 level 0.92 eV too high (28%). Against 46 measured levels of main-group defects in bulk crystals, placed in the middle of such stacks' channels, HSE06 gave a value for 43, and was 0.13 eV off on average (7% of the gap). That missed our marks, but beat predicting no change between like cases. Against 24 measured levels of transition metals placed likewise, HSE06 was 0.18 eV off on average (13% of the gap). That passed our check. Against 9 measured levels in insulators, which are less surely assigned, HSE06 gave a value for 7, and was 0.54 eV off on average (8% of the insulator's calculated gap), mostly too low. That missed our marks, but beat predicting no change between like cases. Against 36 measured valence offsets at insulators, HSE06 was 0.73 eV off on average (36% of their size), mostly too low. That missed our marks, but beat predicting no change between like cases. HSE06's isotropic hyperfine couplings were a median of 22% from 9 measured ones. That missed our marks, but beat predicting no change between like cases."], "members": [{"member": "0.6 Å into the amorphous SiO₂ from interface 1, 4H-SiC(11-20) under SiO₂ (at O215, which was bonded to two Si)", "HSE06": 4.65, "HISS": 4.53, "r²SCAN": 5.62}, {"member": "2.0 Å into the amorphous SiO₂ from interface 1, 4H-SiC(11-20) under SiO₂ (at O216, which was bonded to two Si)", "note": "In HSE06's charge −2 every held start rebonded, so that the defect left the site at which it was made, or spread into the glass. A level to a charge that stayed includes that rearrangement, which needn't be undone when the carrier returns. In r²SCAN charge −2 is the lowest in part of the gap, by its relaxation alone, once the defect has moved to a site nearby, which isn't counted here. In HSE06's charge −1 and −2 one of the interface's own C–O bonds has broken (C148–O205), which takes up to two electrons. A level that breaks it may be the stack's own, and not the defect's. A cell of twice the area moves HSE06's energy of charge −2 by +0.21 eV, so the values aren't converged to better than that.", "HSE06": 5.4, "HISS": 5.41, "r²SCAN": 6.37}, {"member": "3.9 Å into the amorphous SiO₂ from interface 1, 4H-SiC(11-20) under SiO₂ (at O219, which was bonded to two Si)", "note": "A cell of twice the area moves HSE06's energy of charge +2 by -0.21 eV, so the values aren't converged to better than that.", "HSE06": 6.31, "HISS": 6.11, "r²SCAN": 7.35}, {"member": "4.9 Å into the amorphous SiO₂ from interface 1, 4H-SiC(11-20) under SiO₂ (at O245, which was bonded to two Si)", "note": "A cell of twice the area moves HSE06's energy of charge +2 by +0.24 eV, so the values aren't converged to better than that.", "HSE06": 3.27, "HISS": 2.99, "r²SCAN": 4.31}], "agreement": {"margin": 0.05, "all methods": {"on_each_member's_sign": {"agree": 4, "disagree": 0}, "on_each_pair's_order": {"agree": 6, "disagree": 0}}, "HISS against HSE06": {"on_each_member's_sign": {"agree": 4, "disagree": 0}, "on_each_pair's_order": {"agree": 6, "disagree": 0}, "mean_difference": -0.147, "mean_absolute_difference_as_percent_of_the_mean_size": 3.1, "mean_absolute_difference_in_changes_between_members_as_percent_of_their_mean_size": 9.6}, "r²SCAN against HSE06": {"on_each_member's_sign": {"agree": 4, "disagree": 0}, "on_each_pair's_order": {"agree": 6, "disagree": 0}, "mean_difference": 1.0, "mean_absolute_difference_as_percent_of_the_mean_size": 20.5, "mean_absolute_difference_in_changes_between_members_as_percent_of_their_mean_size": 2.8}}}, {"quantity": "the formation energy of charge +1, in eV, with atoms exchanged with their elements and the Fermi level at the valence edge of 4H-SiC", "methods_and_checks": ["Plane-wave PAW DFT, with waves that fade out about a cutoff of 510 eV and end at 561, the one k-point (¼, ¼, ¼) and 0.01 eV of Gaussian smearing. The meta-GGA r²SCAN and the screened hybrid HSE06 each relaxed all the atoms, at a fixed lattice. Each cell is a periodic stack of 200 to 350 atoms or so, and a charge's images are corrected for in a model of layered dielectrics. Each charge has the lowest form that a search found near that site with the charge kept at the defect. Where a level lies outside the stack's gap, one of its charges is only metastable, and may lie several eV over a form that gives its carrier to the bands. A layer's band edges are calculated apart, in the same functional on a k-mesh, and lined up by the potential at its inner atoms. They are the bulk material's, and lack a thin layer's confinement, though a monolayer's are those of the lone sheet. A crystal's have r²SCAN's shift from spin–orbit coupling, which nothing else has, and a glass's lie in the tails of its bands. Against 10 measured levels of dangling bonds at Si and SiC under SiO₂, HSE06 was 0.58 eV off on average (28% of the gap). That failed our check, as it did no better between like cases than predicting no change. On Si its +1/0 levels were on average 0.31 eV too low (28%), and its 0/−1 levels 0.13 eV too high (12%). On SiC those of a C adatom over a second-layer C, which may not be the measured centre, were 2.01 eV too high (62%). On the hollow site, which was tried afterwards, its +1/0 level was 0.43 eV too low (13%), and its 0/−1 level 0.92 eV too high (28%). Against 46 measured levels of main-group defects in bulk crystals, placed in the middle of such stacks' channels, HSE06 gave a value for 43, and was 0.13 eV off on average (7% of the gap). That missed our marks, but beat predicting no change between like cases. Against 24 measured levels of transition metals placed likewise, HSE06 was 0.18 eV off on average (13% of the gap). That passed our check. Against 9 measured levels in insulators, which are less surely assigned, HSE06 gave a value for 7, and was 0.54 eV off on average (8% of the insulator's calculated gap), mostly too low. That missed our marks, but beat predicting no change between like cases. Against 36 measured valence offsets at insulators, HSE06 was 0.73 eV off on average (36% of their size), mostly too low. That missed our marks, but beat predicting no change between like cases. HSE06's isotropic hyperfine couplings were a median of 22% from 9 measured ones. That missed our marks, but beat predicting no change between like cases."], "members": [{"member": "0.6 Å into the amorphous SiO₂ from interface 1, 4H-SiC(11-20) under SiO₂ (at O215, which was bonded to two Si)", "HSE06": 4.65, "HISS": 4.86, "r²SCAN": 5.04}, {"member": "2.0 Å into the amorphous SiO₂ from interface 1, 4H-SiC(11-20) under SiO₂ (at O216, which was bonded to two Si)", "note": "In HSE06's charge −2 every held start rebonded, so that the defect left the site at which it was made, or spread into the glass. A level to a charge that stayed includes that rearrangement, which needn't be undone when the carrier returns. In r²SCAN charge −2 is the lowest in part of the gap, by its relaxation alone, once the defect has moved to a site nearby, which isn't counted here. In HSE06's charge −1 and −2 one of the interface's own C–O bonds has broken (C148–O205), which takes up to two electrons. A level that breaks it may be the stack's own, and not the defect's. A cell of twice the area moves HSE06's energy of charge −2 by +0.21 eV, so the values aren't converged to better than that.", "HSE06": 5.47, "HISS": 5.56, "r²SCAN": 5.95}, {"member": "3.9 Å into the amorphous SiO₂ from interface 1, 4H-SiC(11-20) under SiO₂ (at O219, which was bonded to two Si)", "note": "A cell of twice the area moves HSE06's energy of charge +2 by -0.21 eV, so the values aren't converged to better than that.", "HSE06": 6.96, "HISS": 7.05, "r²SCAN": 7.47}, {"member": "4.9 Å into the amorphous SiO₂ from interface 1, 4H-SiC(11-20) under SiO₂ (at O245, which was bonded to two Si)", "note": "A cell of twice the area moves HSE06's energy of charge +2 by +0.24 eV, so the values aren't converged to better than that.", "HSE06": 5.11, "HISS": 5.03, "r²SCAN": 5.64}], "agreement": {"margin": 0.05, "all methods": {"on_each_member's_sign": {"agree": 4, "disagree": 0}, "on_each_pair's_order": {"agree": 6, "disagree": 0}}, "HISS against HSE06": {"on_each_member's_sign": {"agree": 4, "disagree": 0}, "on_each_pair's_order": {"agree": 6, "disagree": 0}, "mean_difference": 0.0775, "mean_absolute_difference_as_percent_of_the_mean_size": 2.1, "mean_absolute_difference_in_changes_between_members_as_percent_of_their_mean_size": 11.9}, "r²SCAN against HSE06": {"on_each_member's_sign": {"agree": 4, "disagree": 0}, "on_each_pair's_order": {"agree": 6, "disagree": 0}, "mean_difference": 0.477, "mean_absolute_difference_as_percent_of_the_mean_size": 8.6, "mean_absolute_difference_in_changes_between_members_as_percent_of_their_mean_size": 6.2}}}, {"quantity": "the formation energy of charge 0, in eV, with atoms exchanged with their elements", "methods_and_checks": ["Plane-wave PAW DFT, with waves that fade out about a cutoff of 510 eV and end at 561, the one k-point (¼, ¼, ¼) and 0.01 eV of Gaussian smearing. The meta-GGA r²SCAN and the screened hybrid HSE06 each relaxed all the atoms, at a fixed lattice. Each cell is a periodic stack of 200 to 350 atoms or so, and a charge's images are corrected for in a model of layered dielectrics. Each charge has the lowest form that a search found near that site with the charge kept at the defect. Where a level lies outside the stack's gap, one of its charges is only metastable, and may lie several eV over a form that gives its carrier to the bands. A layer's band edges are calculated apart, in the same functional on a k-mesh, and lined up by the potential at its inner atoms. They are the bulk material's, and lack a thin layer's confinement, though a monolayer's are those of the lone sheet. A crystal's have r²SCAN's shift from spin–orbit coupling, which nothing else has, and a glass's lie in the tails of its bands. Against 10 measured levels of dangling bonds at Si and SiC under SiO₂, HSE06 was 0.58 eV off on average (28% of the gap). That failed our check, as it did no better between like cases than predicting no change. On Si its +1/0 levels were on average 0.31 eV too low (28%), and its 0/−1 levels 0.13 eV too high (12%). On SiC those of a C adatom over a second-layer C, which may not be the measured centre, were 2.01 eV too high (62%). On the hollow site, which was tried afterwards, its +1/0 level was 0.43 eV too low (13%), and its 0/−1 level 0.92 eV too high (28%). Against 46 measured levels of main-group defects in bulk crystals, placed in the middle of such stacks' channels, HSE06 gave a value for 43, and was 0.13 eV off on average (7% of the gap). That missed our marks, but beat predicting no change between like cases. Against 24 measured levels of transition metals placed likewise, HSE06 was 0.18 eV off on average (13% of the gap). That passed our check. Against 9 measured levels in insulators, which are less surely assigned, HSE06 gave a value for 7, and was 0.54 eV off on average (8% of the insulator's calculated gap), mostly too low. That missed our marks, but beat predicting no change between like cases. Against 36 measured valence offsets at insulators, HSE06 was 0.73 eV off on average (36% of their size), mostly too low. That missed our marks, but beat predicting no change between like cases. HSE06's isotropic hyperfine couplings were a median of 22% from 9 measured ones. That missed our marks, but beat predicting no change between like cases."], "members": [{"member": "0.6 Å into the amorphous SiO₂ from interface 1, 4H-SiC(11-20) under SiO₂ (at O215, which was bonded to two Si)", "HSE06": 4.78, "HISS": 5.19, "r²SCAN": 4.96}, {"member": "2.0 Å into the amorphous SiO₂ from interface 1, 4H-SiC(11-20) under SiO₂ (at O216, which was bonded to two Si)", "note": "In HSE06's charge −2 every held start rebonded, so that the defect left the site at which it was made, or spread into the glass. A level to a charge that stayed includes that rearrangement, which needn't be undone when the carrier returns. In r²SCAN charge −2 is the lowest in part of the gap, by its relaxation alone, once the defect has moved to a site nearby, which isn't counted here. In HSE06's charge −1 and −2 one of the interface's own C–O bonds has broken (C148–O205), which takes up to two electrons. A level that breaks it may be the stack's own, and not the defect's. A cell of twice the area moves HSE06's energy of charge −2 by +0.21 eV, so the values aren't converged to better than that.", "HSE06": 5.43, "HISS": 5.75, "r²SCAN": 5.64}, {"member": "3.1 Å into the amorphous SiO₂ from interface 1, 4H-SiC(11-20) under SiO₂ (at O210, which was bonded to two Si)", "HSE06": 5.05, "HISS": 5.46, "r²SCAN": 5.22}, {"member": "3.9 Å into the amorphous SiO₂ from interface 1, 4H-SiC(11-20) under SiO₂ (at O219, which was bonded to two Si)", "note": "A cell of twice the area moves HSE06's energy of charge +2 by -0.21 eV, so the values aren't converged to better than that.", "HSE06": 5.5, "HISS": 5.92, "r²SCAN": 5.66}, {"member": "4.4 Å into the amorphous SiO₂ from interface 1, 4H-SiC(11-20) under SiO₂ (at O204, which was bonded to two Si)", "HSE06": 4.58, "HISS": 4.93, "r²SCAN": 4.8}, {"member": "4.9 Å into the amorphous SiO₂ from interface 1, 4H-SiC(11-20) under SiO₂ (at O245, which was bonded to two Si)", "note": "A cell of twice the area moves HSE06's energy of charge +2 by +0.24 eV, so the values aren't converged to better than that.", "HSE06": 5.48, "HISS": 5.92, "r²SCAN": 5.69}], "agreement": {"margin": 0.05, "all methods": {"on_each_member's_sign": {"agree": 6, "disagree": 0}, "on_each_pair's_order": {"agree": 12, "disagree": 0, "too_close_to_tell": 3}}, "HISS against HSE06": {"on_each_member's_sign": {"agree": 6, "disagree": 0}, "on_each_pair's_order": {"agree": 13, "disagree": 0, "too_close_to_tell": 2}, "mean_difference": 0.392, "mean_absolute_difference_as_percent_of_the_mean_size": 7.6, "mean_absolute_difference_in_changes_between_members_as_percent_of_their_mean_size": 11.4}, "r²SCAN against HSE06": {"on_each_member's_sign": {"agree": 6, "disagree": 0}, "on_each_pair's_order": {"agree": 12, "disagree": 0, "too_close_to_tell": 3}, "mean_difference": 0.192, "mean_absolute_difference_as_percent_of_the_mean_size": 3.7, "mean_absolute_difference_in_changes_between_members_as_percent_of_their_mean_size": 6.4}}}, {"quantity": "the level +2/0, in eV over the valence edge of 4H-SiC", "methods_and_checks": ["Plane-wave PAW DFT, with waves that fade out about a cutoff of 510 eV and end at 561, the one k-point (¼, ¼, ¼) and 0.01 eV of Gaussian smearing. The meta-GGA r²SCAN and the screened hybrid HSE06 each relaxed all the atoms, at a fixed lattice. Each cell is a periodic stack of 200 to 350 atoms or so, and a charge's images are corrected for in a model of layered dielectrics. Each charge has the lowest form that a search found near that site with the charge kept at the defect. Where a level lies outside the stack's gap, one of its charges is only metastable, and may lie several eV over a form that gives its carrier to the bands. A layer's band edges are calculated apart, in the same functional on a k-mesh, and lined up by the potential at its inner atoms. They are the bulk material's, and lack a thin layer's confinement, though a monolayer's are those of the lone sheet. A crystal's have r²SCAN's shift from spin–orbit coupling, which nothing else has, and a glass's lie in the tails of its bands. Against 10 measured levels of dangling bonds at Si and SiC under SiO₂, HSE06 was 0.58 eV off on average (28% of the gap). That failed our check, as it did no better between like cases than predicting no change. On Si its +1/0 levels were on average 0.31 eV too low (28%), and its 0/−1 levels 0.13 eV too high (12%). On SiC those of a C adatom over a second-layer C, which may not be the measured centre, were 2.01 eV too high (62%). On the hollow site, which was tried afterwards, its +1/0 level was 0.43 eV too low (13%), and its 0/−1 level 0.92 eV too high (28%). Against 46 measured levels of main-group defects in bulk crystals, placed in the middle of such stacks' channels, HSE06 gave a value for 43, and was 0.13 eV off on average (7% of the gap). That missed our marks, but beat predicting no change between like cases. Against 24 measured levels of transition metals placed likewise, HSE06 was 0.18 eV off on average (13% of the gap). That passed our check. Against 9 measured levels in insulators, which are less surely assigned, HSE06 gave a value for 7, and was 0.54 eV off on average (8% of the insulator's calculated gap), mostly too low. That missed our marks, but beat predicting no change between like cases. Against 36 measured valence offsets at insulators, HSE06 was 0.73 eV off on average (36% of their size), mostly too low. That missed our marks, but beat predicting no change between like cases. HSE06's isotropic hyperfine couplings were a median of 22% from 9 measured ones. That missed our marks, but beat predicting no change between like cases."], "members": [{"member": "2.0 Å into the amorphous SiO₂ from interface 1, 4H-SiC(11-20) under SiO₂ (at O216, which was bonded to two Si)", "note": "In HSE06's charge −2 every held start rebonded, so that the defect left the site at which it was made, or spread into the glass. A level to a charge that stayed includes that rearrangement, which needn't be undone when the carrier returns. In r²SCAN charge −2 is the lowest in part of the gap, by its relaxation alone, once the defect has moved to a site nearby, which isn't counted here. In HSE06's charge −1 and −2 one of the interface's own C–O bonds has broken (C148–O205), which takes up to two electrons. A level that breaks it may be the stack's own, and not the defect's. A cell of twice the area moves HSE06's energy of charge −2 by +0.21 eV, so the values aren't converged to better than that.", "HSE06": 0.01, "HISS": 0.17, "TASK": -0.1, "r²SCAN": -0.37}, {"member": "3.9 Å into the amorphous SiO₂ from interface 1, 4H-SiC(11-20) under SiO₂ (at O219, which was bonded to two Si)", "note": "A cell of twice the area moves HSE06's energy of charge +2 by -0.21 eV, so the values aren't converged to better than that.", "HSE06": -0.41, "HISS": -0.09, "TASK": -0.77, "r²SCAN": -0.85}, {"member": "4.9 Å into the amorphous SiO₂ from interface 1, 4H-SiC(11-20) under SiO₂ (at O245, which was bonded to two Si)", "note": "A cell of twice the area moves HSE06's energy of charge +2 by +0.24 eV, so the values aren't converged to better than that.", "HSE06": 1.11, "HISS": 1.47, "TASK": 0.77, "r²SCAN": 0.69}], "agreement": {"margin": 0.05, "HISS against HSE06": {"on_each_member's_sign": {"agree": 2, "disagree": 0, "too_close_to_tell": 1}, "on_each_pair's_order": {"agree": 3, "disagree": 0}, "mean_difference": 0.28, "mean_absolute_difference_as_percent_of_the_mean_size": 54.9, "mean_absolute_difference_in_changes_between_members_as_percent_of_their_mean_size": 13.2}, "TASK against HSE06": {"on_each_member's_sign": {"agree": 2, "disagree": 0, "too_close_to_tell": 1}, "on_each_pair's_order": {"agree": 3, "disagree": 0}, "mean_difference": -0.27, "mean_absolute_difference_as_percent_of_the_mean_size": 52.9, "mean_absolute_difference_in_changes_between_members_as_percent_of_their_mean_size": 16.4}, "r²SCAN against HSE06": {"on_each_member's_sign": {"agree": 2, "disagree": 0, "too_close_to_tell": 1}, "on_each_pair's_order": {"agree": 3, "disagree": 0}, "mean_difference": -0.413, "mean_absolute_difference_as_percent_of_the_mean_size": 81.0, "mean_absolute_difference_in_changes_between_members_as_percent_of_their_mean_size": 3.9}}}]}